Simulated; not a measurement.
{"material": "amorphous As₄₅Te₂₉Se₂₆", "nominal_atomic_percent": {"As": 45.0, "Se": 26.0, "Te": 29.0}, "how_its_cells_were_made": "A learned potential (a NEP) cooled 6 melts of about 99 atoms (starting temperature 1200 K) at 0.7 K/ps, under 0.3 GPa, and another, PET-MAD, annealed them. VASP, in r²SCAN+rVV10 without spin, then relaxed each glass's atoms and volume at 0 K. The melts were cooled under a load, which was chosen to bring six trial glasses near their measured densities. So fast a quench leaves more disorder than a real glass has, and the composition may really crystallise or unmix.", "cell": "Number 5 of 6. One cell's values scatter about the glass's.", "atoms_in_the_cell": {"As": 46, "Se": 26, "Te": 29}, "structure": {"method": "A learned potential's quench, last relaxed in r²SCAN+rVV10 by our DFT code.", "cubic_cell_side_angstrom": 14.478, "positions_angstrom": {"As": [[11.01, 13.48, 5.11], [2.14, 11.44, 8.39], [5.0, 9.96, 1.73], [1.11, 9.65, 3.34], [2.45, 12.49, 12.26], [6.61, 0.11, 8.59], [9.49, 0.62, 10.74], [11.58, 4.83, 0.65], [4.46, 12.41, 13.76], [7.06, 4.29, 10.86], [14.0, 5.66, 7.83], [3.1, 10.7, 10.63], [8.79, 10.02, 12.01], [12.69, 5.83, 2.64], [2.35, 13.03, 3.07], [13.58, 2.89, 8.99], [13.77, 0.57, 13.08], [0.23, 2.05, 6.98], [14.2, 14.13, 7.53], [2.1, 2.29, 2.77], [4.58, 6.89, 14.23], [10.04, 10.05, 5.18], [8.02, 8.81, 7.79], [1.3, 8.35, 13.46], [6.34, 3.42, 7.57], [6.29, 11.52, 10.48], [9.13, 4.97, 1.28], [5.47, 10.15, 13.74], [8.73, 13.65, 3.39], [7.71, 2.38, 5.75], [5.74, 2.09, 4.27], [8.94, 4.46, 12.49], [7.46, 7.07, 4.24], [5.93, 13.47, 12.01], [12.68, 9.55, 11.98], [8.97, 7.3, 0.6], [0.79, 7.64, 6.89], [6.96, 2.65, 2.16], [11.41, 11.55, 3.68], [3.78, 3.57, 12.41], [11.44, 7.19, 14.25], [13.05, 0.48, 9.59], [0.46, 2.43, 14.19], [11.45, 1.18, 13.7], [14.15, 2.62, 2.07], [10.75, 6.18, 9.28]], "Se": [[4.74, 7.55, 2.02], [7.66, 11.17, 13.85], [13.05, 6.5, 9.92], [7.92, 0.12, 6.53], [10.02, 12.29, 1.89], [12.83, 2.25, 5.36], [0.39, 11.86, 3.87], [10.8, 0.37, 8.71], [14.03, 9.94, 13.95], [1.98, 0.58, 4.45], [12.05, 5.89, 6.43], [8.7, 6.99, 6.31], [3.78, 14.25, 11.22], [10.52, 13.77, 12.49], [4.82, 1.59, 8.04], [3.83, 5.74, 11.4], [8.73, 11.85, 10.34], [8.22, 3.09, 9.11], [10.78, 10.3, 13.34], [6.17, 0.84, 0.78], [10.02, 6.44, 11.63], [11.97, 8.03, 2.01], [6.0, 2.51, 12.06], [5.62, 12.39, 8.34], [8.98, 5.26, 3.7], [1.79, 13.83, 8.74]], "Te": [[10.38, 8.79, 8.99], [14.09, 10.66, 8.39], [3.11, 5.03, 8.93], [13.56, 8.66, 5.21], [2.76, 3.89, 5.9], [9.36, 1.63, 2.53], [14.47, 6.01, 13.33], [8.29, 9.15, 2.69], [1.3, 6.01, 4.89], [6.22, 13.43, 2.48], [11.14, 3.5, 6.74], [4.44, 7.58, 8.0], [13.77, 13.23, 0.46], [5.18, 4.63, 4.66], [1.48, 2.64, 10.08], [2.61, 1.09, 0.45], [10.86, 11.81, 7.02], [6.66, 7.56, 9.61], [2.57, 10.65, 1.03], [13.01, 11.82, 10.65], [0.63, 5.8, 1.51], [3.33, 9.45, 4.84], [1.38, 8.7, 10.85], [7.1, 6.97, 13.23], [4.07, 4.43, 0.41], [10.95, 2.77, 11.58], [12.91, 0.35, 2.53], [3.85, 12.14, 5.09], [7.6, 10.95, 4.86]]}}, "density": {"method": "The volume that VASP's r²SCAN+rVV10 gave after the learned potential's quench.", "known_error": "It was about 4% under the measured density in 32 chalcogenide glasses and films.", "g_per_cm3": 5.03}, "thermal_conductivity": {"method": "Calculated by the harmonic theory of Allen and Feldman, in r²SCAN+rVV10 without spin, by our plane-wave PAW DFT code. That relaxed the cell's atoms again at its volume, to 0.003 eV/Å, and found its force constants by perturbation theory, at 300 eV and Γ. They were interpolated to 4×4×4 wavevectors. The long-ranged forces of the Born charges are left out in this cell, where the filled and empty levels at that k-point, which may be a defect's, lie within 0.5 eV, and the levels there are smeared by 0.05 eV. A mode's diffusivity sums its couplings to the others by the heat flux, and we gave that sum's delta function a Gaussian's standard deviation of 0.34 meV, which is four spacings of the lower half of the modes. The modes have Bose–Einstein statistics, and the structure is frozen at every temperature. Anharmonicity, the long free paths of sound waves, any electrons' heat and a film's interfaces are left out.", "known_error": "It usually reads low, and it failed its check on changes. For about 35 chalcogenide glasses and films at room temperature, it gave a median of about 0.75 of the measured value, and 0.6 to 1.15 for eight in ten. Most bulk selenides read about 0.7, as did Ge₂Sb₂Te₅, the best-measured film, while one laboratory's films and two Te-rich glasses mostly read high. It followed the changes among bulk Ge–Ga–Se glasses, but among like tellurides it did worse than assuming none. Other temperatures are unchecked, and many such glasses soften or crystallise below 600 K.", "at_300_k_w_per_m_k": 0.128, "along_x_y_and_z_at_300_k_w_per_m_k": [0.13, 0.127, 0.127], "by_temperature_w_per_m_k": {"100 K": 0.119, "150 K": 0.124, "200 K": 0.126, "250 K": 0.127, "300 K": 0.128, "400 K": 0.128, "500 K": 0.129, "600 K": 0.129}}, "run_times": ["r²SCAN+rVV10 relaxation, perturbation theory and Allen–Feldman sums in our DFT code (101 atoms): 952 s on 16 vCPUs (AMD EPYC)."]}